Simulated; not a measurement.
{"formula": "YbRu2Ge2", "space_group": "I4/mmm", "property": "electric field gradients and quadrupole couplings", "method": {"name": "r²SCAN", "program": "dft", "known_error": "In our tests on 74 crystals, none a known magnet or with a U, 83 quadrupole couplings lay typically 10% from the measured ones, but small ones can be far off, and in four salts with nearly degenerate d orbitals Fe's Mössbauer splittings were mostly 1.6 to 3 times too large."}, "notes": ["The gradients are for atoms at rest. Vzz is the tensor's principal value of largest size. A coupling is the size of eQVzz/h, for the isotope's tabulated quadrupole moment Q (Stone, IAEA, INDC(NDS)-0833, 2021).", "Spin–orbit coupling is left out, which can move the gradients at and beside Yb. In our tests it moved some heavy elements' by next to nothing, and Bi's in Bi₂Se₃ by over half.", "The gradients are those of the magnetic state, whose order, uneven filling of the orbitals or slight distortion can give a site a gradient or an asymmetry that the structure's symmetry forbids. Where it makes a site's atoms differ, the largest is given. An NQR line leaves out the hyperfine field of that order, which would split it.", "The remaining notes are on the crystal's structure and ground state.", "r²SCAN binds trivalent Yb too weakly, by about 0.6 eV for each Yb atom beyond its usual error, and divalent YbCl₂ by 0.4, in our tests against measurement. It also puts Yb's filled 4f levels too high, which narrows the gap of a compound of divalent Yb or closes it."], "caution": "Some of these results are doubtful; see the notes after them.", "values": {"sites": {"Yb": {"Vzz_1e21_V_per_m2": null}, "Ru": {"Vzz_1e21_V_per_m2": 5.97, "asymmetry": 0.03, "isotope": "101Ru", "quadrupole_coupling_size_MHz": 66.4, "highest_NQR_line_MHz": 19.9}, "Ge": {"Vzz_1e21_V_per_m2": 7.26, "asymmetry": 0.0, "Vzz_axis": "along c (towards a neighbouring Ge)", "isotope": "73Ge", "quadrupole_coupling_size_MHz": 34.4, "highest_NQR_line_MHz": 5.73}}}, "structure": {"cell": {"a": 4.237, "c": 9.861}, "sites": [["Yb", "2a", 0, 0, 0], ["Ru", "4d", 0, 0.5, 0.25], ["Ge", "4e", 0, 0, 0.3685]], "relaxed_in": "r²SCAN", "starting_structure": "a calculated one from the Materials Project"}, "ground_state": {"method": "r²SCAN", "program": "dft", "energy_above_hull_meV_per_atom": 0, "magnetic_order": "antiferromagnetic"}, "notes_on_the_results": {"notes": ["In 10²¹ V/m², Vzz comes out as −15.0 (asymmetry 0.32) at Yb. That isn't given as a value, since the f shell may be partly filled, and this calculation can't be relied on for which of its orbitals are filled.", "By Löwdin's projections, Ge's p orbital along the axis of Vzz holds 0.89 electrons, and the two across it 0.98 each on average. These counts move charge from anions to cations, so they compare only between sites with like neighbours, and to about 0.03 electron. In our tests an imbalance of under 0.2 electron followed the gradient poorly.", "At Ru, a coarser mesh of k-points may change the gradient by up to a quarter, or by 0.04 × 10²¹ V/m² where it is small.", "The remaining notes are on the crystal's structure and ground state.", "DFT often gives a metal weak moments that the real one lacks, so this one's may not be real.", "Spin–orbit coupling takes the ground state's density of states at the Fermi level from 1.13 to 1.65 per eV per atom. So large a change may come from a sharp peak, and is then unreliable.", "Spin–orbit coupling takes the ground state's largest spin moment from 0.30 to 0.20 μB."]}, "run_times": {"this_property": ["r²SCAN single point with electric field gradients, 2 runs (10 atoms, spin-polarised): 6.2 min (2,304 k-points) and 24 min (1,152 k-points) on 32 vCPUs (AMD EPYC).", "r²SCAN single point (10 atoms, 576 k-points, spin-polarised): 12 min on 32 vCPUs (Intel Xeon).", "Together these used 23 vCPU-hours."]}}